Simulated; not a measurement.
{"formula": "YbCu3Mn4O12", "space_group": "Im-3", "property": "magnetic ordering temperature, exchange couplings and magnons", "method": {"name": "r²SCAN linear response, with a classical Monte Carlo", "program": "The DFT code and UppASD 6.0.2", "known_error": "For each of ten metals of 3d elements in our tests, it gave too high an ordering temperature, by a factor of up to two, and for SrFeO₃ by four."}, "notes": ["The spins are turned slightly, with all the electrons free to relax, and the energy is mapped on E = −Σ J e·e over pairs of unit vectors, so a positive J favours parallel spins.", "The response is on a k-mesh of 500 points, with 212 empty bands and a smearing of 0.1 eV.", "The response leaves out the U with which the crystal was relaxed.", "The Curie–Weiss temperature is much rougher than an ordering temperature, and can have the wrong sign where couplings compete.", "The remaining notes are on the crystal's structure and ground state.", "r²SCAN binds trivalent Yb too weakly, by about 0.6 eV for each Yb atom beyond its usual error, and divalent YbCl₂ by 0.4, in our tests against measurement. It also puts Yb's filled 4f levels too high, which narrows the gap of a compound of divalent Yb or closes it.", "r²SCAN+U can choose the wrong magnetic order, or give one to a crystal that really has none."], "caution": "Some of these results are doubtful; see the notes after them.", "values": {"curie_temperature_K": null}, "structure": {"cell": {"a": 7.25}, "sites": [["Yb", "2a", 0, 0, 0], ["Cu", "6b", 0, 0.5, 0.5], ["Mn", "8c", 0.25, 0.25, 0.25], ["O", "24g", 0, 0.1784, 0.2978]], "relaxed_in": "r²SCAN+U (U = 3 eV on Cu and 1.7 eV on Mn)", "starting_structure": "a calculated one from the Materials Project"}, "ground_state": {"method": "r²SCAN+U", "program": "dft", "energy_above_hull_meV_per_atom": 14, "magnetic_order": "ferrimagnetic"}, "notes_on_the_results": {"notes": ["Because of the f moments of Yb, none of the figures below is given as a value.", "An oxide or a halide without a gap is often a false metal, whose couplings can be far from the real crystal's.", "In this calculation it is a metal. Its spins are Mn 2.24 μB, with what they induce around them. The moments on Yb (0.72 μB) and Cu (0.61 μB) count as induced, and not as spins. Spin–orbit coupling is left out, and the functional describes the f moments of Yb badly, so what follows may be far from the truth.", "The chief couplings in meV, each with the first atom's number of such neighbours: Mn–Mn +5.08 (2 at 3.63 Å), +3.19 (4 at 3.63 Å), +2.82 to +4.88 (12 at 5.13 Å), +1.58 (6 at 6.28 Å), −0.30 (2 at 6.28 Å), +2.41 (6 at 7.25 Å), −0.43 (12 at 8.11 Å), −0.18 (12 at 8.11 Å).", "All of one atom's couplings add up to: Mn +86.3 meV. The model fades them out between 7 and 14 Å, and each sum is of the faded ones, though the chief couplings are given whole. Pairs that the crystal's symmetry relates have different couplings in this order, which no Heisenberg model on a rigid lattice would give. One cause may be that the order strains the cell, so that the pairs' lengths differ from those listed by up to 0.03 Å. The couplings are therefore averaged for all but the magnons, and then add up to: Mn +86.3 meV.", "In the model this order is stable against every small turn, so no spiral, canting or other order lies lower.", "In a classical Monte Carlo (UppASD) it orders at 291 K, against 334 K in mean field. The Curie–Weiss temperature is +334 K.", "Magnons, by UppASD's linear spin-wave theory without anisotropy: their band is 96 meV wide, and the stiffness D of ħω = Dq² is 332 meV Å². That is an exchange stiffness A of 6.3 pJ/m. The higher magnons would be broadened by the electrons' spin flips.", "The remaining notes are on the crystal's structure and ground state.", "In its magnetic order, a distortion strains the crystal by up to 0.5%, which is averaged out in the structure that is given.", "The crystal comes out as a metal with its U, which suits insulators: a U favours moments, and an order of charges or orbitals that would open a gap can be missed."]}, "run_times": {"this_property": ["r²SCAN single point (20 atoms, 72 k-points, spin-polarised, light settings): 6.7 min on 4 vCPUs (AMD EPYC).", "r²SCAN single point with exchange couplings (20 atoms, 500 k-points, spin-polarised): 2.6 h on 16 vCPUs (AMD EPYC).", "UppASD, classical Heisenberg Monte Carlo temperature scan with the model's ground state and spin waves (4 spins and 500 couplings per cell, supercells of some thousands of spins): 21 s on 16 vCPUs (AMD EPYC).", "Together these used 43 vCPU-hours."]}}